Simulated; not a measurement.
{"formula": "La2YPd2AgIn3", "space_group": "Amm2", "property": "orbital make-up of the electronic states", "method": {"name": "r²SCAN, with Löwdin's projections of the states", "program": "our DFT code", "known_error": "In our tests on 61 crystals, our DFT code and VASP agreed within 0.05 eV on a centre and 1 point on a share nine times in ten, but another choice of orbitals often changes a share by 10 to 60% of itself, and typically moves a centre by 0.1 eV, or by 0.3 for an early metal's d and 0.7 for a metal's p."}, "notes": ["Our DFT code projects the states on free atoms' orbitals, made orthogonal by Löwdin's method, and our own script averages over energy, so counts and shares are approximate.", "A shell's centre is the mean energy of the middle 80% of its filled states, over all its element's atoms, and its marks are the means around their 10% and 90% points. Its count includes its share of the bonds, so a formally empty shell has one too.", "Energies are from the Fermi level, and states are counted down to −12 eV, or −17 for La 5d, Y 4d, In 5s and In 5p. A shell may have gaps between its marks, so its centre is a mean and needn't be a level. Weight in a distant band can pull a mark far out, and the centre too.", "Densities of states are of both spins, and are converged to about 5%, except beside narrow peaks and in dips. Those at the Fermi level are averaged over about 0.1 eV, so beside a steep edge they take in its tail.", "The rest of the states lies in shells that aren't named, such as most elements' outer s, or in no orbital, as between the atoms. Most metals' empty p shells aren't projected on, so their neighbours' counts and shares take in part of that weight.", "The d shells of La and Y are wide enough to take in part of the neighbours' states, so their weight in the filled states and at the Fermi level can be too high.", "The f shell of La is empty in the free atom, so its count is mixed in from other states, and its weight in the filled states and at the Fermi level depends much on the projection.", "These states are calculated without spin–orbit coupling, which would split In 5p."], "structure": {"cell": {"a": 4.044, "b": 13.62, "c": 7.813}, "sites": [["La", "4d", 0, 0.2082, 0], ["Y", "2a", 0, 0, 0.378], ["Pd", "4e", 0.5, 0.1637, 0.2918], ["Ag", "2a", 0, 0, 0.7894], ["In", "2b", 0.5, 0, 0.0545], ["In", "4e", 0.5, 0.1252, 0.6584]], "relaxed_in": "r²SCAN", "starting_structure": "a calculated one from the Open Quantum Materials Database"}, "values": {"filled_shells": {"La 5d": {"electrons_per_atom": 2.1, "centre_eV": -2.14, "lower_mark_eV": -5.3, "upper_mark_eV": -0.2}, "La 4f": {"electrons_per_atom": 0.2, "centre_eV": -1.62, "lower_mark_eV": -3.9, "upper_mark_eV": -0.1}, "Y 4d": {"electrons_per_atom": 1.9, "centre_eV": -2.07, "lower_mark_eV": -5.3, "upper_mark_eV": -0.2}, "Pd 4d": {"electrons_per_atom": 9.2, "centre_eV": -3.21, "lower_mark_eV": -3.8, "upper_mark_eV": -2.4}, "Ag 4d": {"electrons_per_atom": 9.7, "centre_eV": -5.44, "lower_mark_eV": -6.3, "upper_mark_eV": -4.6}, "In 5s": {"electrons_per_atom": 1.2, "centre_eV": -5.56, "lower_mark_eV": -7.4, "upper_mark_eV": -1.9}, "In 5p": {"electrons_per_atom": 2.2, "centre_eV": -2.1, "lower_mark_eV": -5.3, "upper_mark_eV": -0.3}}, "states_at_the_fermi_level_per_eV_per_atom": 0.58, "mean_states_per_eV_per_atom_in_ranges_from_the_fermi_level": {"−1.5 to 0 eV": 0.57, "−0.3 to 0 eV": 0.74, "0 to 0.3 eV": 0.45, "0 to 1.5 eV": 0.56}, "shares_at_the_fermi_level_percent": {"In 5p": 37, "La 5d": 30, "Y 4d": 13, "Pd 4d": 5, "La 4f": 4, "In 5s": 2, "Ag 4d": 1, "the rest": 8}, "states_at_the_fermi_level_per_eV_per_atom_of_its_element": {"La 5d": 0.77, "La 4f": 0.094, "Y 4d": 0.7, "Pd 4d": 0.13, "Ag 4d": 0.053, "In 5s": 0.033, "In 5p": 0.64}}, "ground_state": {"method": "r²SCAN", "program": "our DFT code", "energy_above_hull_meV_per_atom": 18, "magnetic_order": "none"}, "notes_on_the_results": {"notes": ["Within 1.5 eV of the Fermi level the density of states, per eV and atom and averaged over about 0.1 eV, is highest (0.99) at +1.25 eV. Within 1.5 eV of the Fermi level it is lowest (0.29) at the lower end of that range."]}, "run_times": {"this_property": ["Our DFT code, r²SCAN single point with density of states (9 atoms, 324 k-points, 1,600-point k-mesh for the density of states): 62 s on 16 vCPUs (AMD EPYC)."]}}